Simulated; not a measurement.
{"formula": "Ba3Al2Si4", "space_group": "C2/m", "property": "relaxed structure and formation energy", "method": {"name": "r²SCAN", "program": "dft", "known_error": "On alloys and other crystals with few anions or none in our tests, it missed measured formation enthalpies by 0.05 eV per atom and volumes by 1.5% on average. Its competing phases and elements may have used any of our builds. Put on one zero, their energies agreed within 0.13 meV per atom in nine of ten, but about one magnetic run in fifty ended in another state."}, "notes": ["A learned potential took the relaxation's first steps, and DFT finished it. No distortion of lower symmetry was looked for, except any that an order of spins or orbitals brings, so the crystal may be unstable against one.", "The hull is built from a list of measured and predicted phases of these elements, in the same method. Most of those were relaxed by a learned potential and then loosely by DFT, which in a few left the potential's cell as it was.", "The states at the Fermi level are averaged over about 0.1 eV.", "A label such as Ba1 counts that element's sites, in the structure's order.", "The formation energy is relative to bcc Ba, fcc Al and diamond Si.", "Our list of phases has no other structure of this formula, so none was compared."], "structure": {"cell": {"a": 12.668, "b": 4.261, "c": 8.945, "beta": 89.94}, "sites": [["Ba", "2a", 0, 0, 0], ["Ba", "4i", 0.3345, 0, 0.3288], ["Al", "4i", 0.3893, 0, 0.7215], ["Si", "4i", 0.0574, 0, 0.3938], ["Si", "4i", 0.2813, 0, 0.9518]], "relaxed_in": "r²SCAN", "before_relaxation": {"source": "a calculated one from the Alexandria database", "space_group": "C2/m", "cell": {"a": 12.663, "b": 4.263, "c": 8.975, "beta": 90.51}, "sites": [["Ba", "2a", 0, 0, 0], ["Ba", "4i", 0.3345, 0, 0.3298], ["Al", "4i", 0.3896, 0, 0.7221], ["Si", "4i", 0.0572, 0, 0.3941], ["Si", "4i", 0.2817, 0, 0.9512]]}}, "values": {"formation_energy_eV_per_atom": -0.453, "energy_above_hull_meV_per_atom": 13, "cohesive_energy_eV_per_atom": 4.0, "band_gap_eV": 0.0, "states_at_fermi_level_per_eV_per_atom": 0.4, "unenhanced_sommerfeld_coefficient_mJ_per_K2_per_mol_of_atoms": 0.94, "density_g_per_cm3": 3.98, "volume_Å3_per_atom": 26.82, "magnetic_order": "none", "dimensions_of_bonding": 3, "is_polar": false, "nearest_neighbours_Å": {"Si–Si": 2.39, "Al–Si": 2.46, "Ba–Si": 3.44}, "neighbours": {"Ba1": "8 Si (4 at 3.52, 2 at 3.59 and 2 at 3.60 Å), 4 Al at 3.57 Å and 6 Ba (4 at 4.19 and 2 at 4.26 Å)", "Ba2": "8 Si at 3.44 to 3.61 Å, 4 Al (1 at 3.53 and 3 at 3.58 Å) and 6 Ba (2 at 4.19, 2 at 4.26 and 2 at 4.30 Å)", "Al": "3 Si (2 at 2.46 and 1 at 2.47 Å) and 6 Ba (1 at 3.53, 2 at 3.57 and 3 at 3.58 Å)", "Si1": "1 Si at 2.39 Å, 2 Al at 2.46 Å and 6 Ba at 3.55 to 3.60 Å", "Si2": "2 Si at 2.43 Å, 1 Al at 2.47 Å and 6 Ba at 3.44 to 3.61 Å"}, "lowest_mixture_of_other_formulas": [{"formula": "BaAlSi", "space_group": "P-6m2", "share_of_atoms": 0.667, "formation_energy_eV_per_atom": -0.471, "structure_is_by_analogy": true}, {"formula": "BaSi2", "space_group": "Pnma", "share_of_atoms": 0.333, "formation_energy_eV_per_atom": -0.456, "structure_is_from": "the Materials Project"}], "energy_above_that_mixture_meV_per_atom": 13}, "notes_on_the_results": {"notes": ["The relaxed crystal is itself among the listed phases, one from Alexandria.", "No lower state came from starting with parallel or opposed spins."]}, "run_times": {"relaxation_and_ground_state": ["The learned potential PET-MAD, first guess at the structure, which DFT may not use (9 atoms): 15 s on 4 vCPUs (AMD EPYC).", "r²SCAN single point, 7 runs (9 atoms): from 9 s (128 k-points, light settings) to 22 s (128 k-points, spin-polarised, light settings) on 4 vCPUs (AMD EPYC), summing to 1.8 min.", "r²SCAN single point, 4 runs: from 7 s (9 atoms, 384 k-points) to 11 s (18 atoms, 72 k-points, spin-polarised, light settings) on 16 vCPUs (AMD EPYC), summing to 36 s.", "r²SCAN relaxation (9 atoms, 162 k-points, 4 steps): 10 s on 16 vCPUs (AMD EPYC).", "r²SCAN single point with band energies (9 atoms, 162 k-points, bands at 239 k-points): 9 s on 16 vCPUs (AMD EPYC).", "Together these used 23 vCPU-minutes."]}}